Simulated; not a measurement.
{"formula": "Sr2Ti6O11N2", "space_group": "Cm", "property": "electric field gradients and quadrupole couplings", "method": {"name": "r²SCAN", "program": "dft", "known_error": "In our tests on 74 crystals, 83 quadrupole couplings of various elements lay typically 10% from the measured ones, and within 25% four times in five, though small ones can be far off."}, "notes": ["The gradients are for atoms at rest. Vzz is the tensor's principal value of largest size. A coupling is the size of eQVzz/h, for the isotope's tabulated quadrupole moment Q (Stone, IAEA, INDC(NDS)-0833, 2021). A site's number counts its element's sites in the structure's order.", "The remaining notes are on the crystal's structure and ground state.", "The gap in r²SCAN is typically 20 to 30% too narrow, by our tests."], "caution": "Some of these results are doubtful; see the notes after them.", "structure": {"cell": {"a": 15.051, "b": 3.821, "c": 9.236, "beta": 98.98}, "sites": [["Sr", "2a", 0, 0, 0], ["Sr", "2a", 0.0978, 0, 0.5327], ["Ti", "2a", 0.3113, 0, 0.0125], ["Ti", "2a", 0.3771, 0, 0.3448], ["Ti", "2a", 0.4307, 0, 0.6711], ["Ti", "2a", 0.6646, 0, 0.8634], ["Ti", "2a", 0.7094, 0, 0.2189], ["Ti", "2a", 0.7853, 0, 0.5352], ["O", "2a", 0.1816, 0, 0.894], ["O", "2a", 0.2415, 0, 0.2054], ["O", "2a", 0.2988, 0, 0.5475], ["O", "2a", 0.3793, 0, 0.8766], ["O", "2a", 0.4158, 0, 0.1619], ["O", "2a", 0.5414, 0, 0.7978], ["O", "2a", 0.6109, 0, 0.0771], ["O", "2a", 0.6673, 0, 0.3951], ["O", "2a", 0.6959, 0, 0.6821], ["O", "2a", 0.7819, 0, 0.0191], ["O", "2a", 0.9015, 0, 0.6734], ["N", "2a", 0.4759, 0, 0.4955], ["N", "2a", 0.8376, 0, 0.3599]], "relaxed_in": "r²SCAN", "starting_structure": "a calculated one from the Alexandria database"}, "values": {"sites": {"Sr1": {"Vzz_1e21_V_per_m2": 6.95, "asymmetry": 0.78, "isotope": "87Sr", "quadrupole_coupling_size_MHz": 51.2, "highest_NQR_line_MHz": 8.1}, "Sr2": {"Vzz_1e21_V_per_m2": 10.1, "asymmetry": 0.79, "isotope": "87Sr", "quadrupole_coupling_size_MHz": 74.4, "highest_NQR_line_MHz": 11.8}, "Ti1": {"Vzz_1e21_V_per_m2": -3.52, "asymmetry": 0.3, "isotope": "49Ti", "quadrupole_coupling_size_MHz": 21.0, "highest_NQR_line_MHz": 4.47}, "Ti2": {"Vzz_1e21_V_per_m2": 5.28, "asymmetry": 0.34, "isotope": "49Ti", "quadrupole_coupling_size_MHz": 31.5, "highest_NQR_line_MHz": 6.68}, "Ti3": {"Vzz_1e21_V_per_m2": -3.31, "asymmetry": 0.7, "isotope": "49Ti", "quadrupole_coupling_size_MHz": 19.8, "highest_NQR_line_MHz": 4.02}, "Ti4": {"Vzz_1e21_V_per_m2": 1.61, "asymmetry": 0.3, "isotope": "49Ti", "quadrupole_coupling_size_MHz": 9.6, "highest_NQR_line_MHz": 2.04}, "Ti5": {"Vzz_1e21_V_per_m2": -6.18, "asymmetry": 0.34, "isotope": "49Ti", "quadrupole_coupling_size_MHz": 36.9, "highest_NQR_line_MHz": 7.82}, "Ti6": {"Vzz_1e21_V_per_m2": 2.61, "asymmetry": 0.69, "isotope": "49Ti", "quadrupole_coupling_size_MHz": 15.6, "highest_NQR_line_MHz": 3.17}, "O1": {"Vzz_1e21_V_per_m2": -3.33, "asymmetry": 0.22, "isotope": "17O", "quadrupole_coupling_size_MHz": 2.06, "highest_NQR_line_MHz": 0.613}, "O2": {"Vzz_1e21_V_per_m2": 2.52, "asymmetry": 0.59, "isotope": "17O", "quadrupole_coupling_size_MHz": 1.56, "highest_NQR_line_MHz": 0.442}, "O3": {"Vzz_1e21_V_per_m2": 0.66, "asymmetry": 0.62, "isotope": "17O", "quadrupole_coupling_size_MHz": 0.406, "highest_NQR_line_MHz": 0.114}, "O4": {"Vzz_1e21_V_per_m2": -1.19, "asymmetry": 0.48, "isotope": "17O", "quadrupole_coupling_size_MHz": 0.735, "highest_NQR_line_MHz": 0.211}, "O5": {"Vzz_1e21_V_per_m2": -1.68, "asymmetry": 0.48, "isotope": "17O", "quadrupole_coupling_size_MHz": 1.04, "highest_NQR_line_MHz": 0.299}, "O6": {"Vzz_1e21_V_per_m2": -3.49, "asymmetry": 0.27, "isotope": "17O", "quadrupole_coupling_size_MHz": 2.16, "highest_NQR_line_MHz": 0.639}, "O7": {"Vzz_1e21_V_per_m2": -1.65, "asymmetry": 0.72, "isotope": "17O", "quadrupole_coupling_size_MHz": 1.02, "highest_NQR_line_MHz": 0.284}, "O8": {"Vzz_1e21_V_per_m2": -1.66, "asymmetry": 0.13, "isotope": "17O", "quadrupole_coupling_size_MHz": 1.03, "highest_NQR_line_MHz": 0.307}, "O9": {"Vzz_1e21_V_per_m2": 1.52, "asymmetry": 0.01, "isotope": "17O", "quadrupole_coupling_size_MHz": 0.939, "highest_NQR_line_MHz": 0.282}, "O10": {"Vzz_1e21_V_per_m2": -1.63, "asymmetry": 0.54, "isotope": "17O", "quadrupole_coupling_size_MHz": 1.01, "highest_NQR_line_MHz": 0.288}, "O11": {"Vzz_1e21_V_per_m2": -3.45, "asymmetry": 0.25, "isotope": "17O", "quadrupole_coupling_size_MHz": 2.14, "highest_NQR_line_MHz": 0.633}, "N1": {"Vzz_1e21_V_per_m2": -1.87, "asymmetry": 0.85, "Vzz_axis": "at 31° to its shortest bond (to Ti)", "isotope": "14N", "quadrupole_coupling_size_MHz": 0.923, "highest_NQR_line_MHz": 0.889}, "N2": {"Vzz_1e21_V_per_m2": -0.88, "asymmetry": 0.65, "Vzz_axis": "at 19° to its shortest bond (to Ti)", "isotope": "14N", "quadrupole_coupling_size_MHz": 0.435, "highest_NQR_line_MHz": 0.398}}}, "ground_state": {"method": "r²SCAN", "program": "dft", "energy_above_hull_meV_per_atom": 54, "magnetic_order": "none"}, "notes_on_the_results": {"notes": ["By Löwdin's projections, N1's p orbital along the axis of Vzz holds 1.40 electrons, and the two across it 1.36 each on average; N2's p orbital along the axis of Vzz holds 1.43 electrons, and the two across it 1.40 each on average. These counts move charge from anions to cations, so they compare only between sites with like neighbours, and to about 0.03 electron. In our tests an imbalance of under 0.2 electron followed the gradient poorly.", "Where the asymmetry is near 1, Vzz's sign and axis say little.", "The remaining notes are on the crystal's structure and ground state.", "Another structure of this formula, one from the Materials Project in space group Cm too but with its atoms arranged differently, lies 16 meV per atom below the crystal."]}, "run_times": {"this_property": ["r²SCAN single point with electric field gradients (21 atoms, 150 k-points): 12 s on 16 vCPUs (AMD EPYC).", "r²SCAN single point (21 atoms, 150 k-points): 29 s on 16 vCPUs (AMD EPYC).", "Together these used 11 vCPU-minutes."]}}